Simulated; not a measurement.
{"formula": "BiFeOTe2", "space_group": "P1", "property": "magnetic moments under pressure", "method": {"name": "r²SCAN, from cells of slightly less and more volume with the shape and atoms relaxed, at 0 K", "program": "dft", "known_error": "In our tests of r²SCAN on three strongly magnetic metals, the net moment's fall with pressure was within 12% of the measured one in two of them, but three times too small in YFe₂, and in 29 crystals whose d ln m/d ln V was 1 or more, another meta-GGA found no magnetic order in half, and typically differed by a factor of two in the rest."}, "notes": ["The values leave out spin–orbit coupling.", "The remaining notes are on the crystal's structure and ground state.", "r²SCAN can give a metal moments that are too large, or that the real one lacks, and can choose the wrong order."], "structure": {"cell": {"a": 4.001, "b": 6.114, "c": 9.897, "alpha": 90.23, "beta": 90.04, "gamma": 106.41}, "sites": [["Bi", "1a", 0, 0, 0], ["Bi", "1a", 0.3997, 0.0055, 0.3227], ["Fe", "1a", 0.2135, 0.5037, 0.1602], ["Fe", "1a", 0.7047, 0.5032, 0.663], ["O", "1a", 0.0559, 0.1792, 0.1994], ["O", "1a", 0.3499, 0.8292, 0.122], ["Te", "1a", 0.1016, 0.2195, 0.608], ["Te", "1a", 0.3033, 0.7884, 0.7162], ["Te", "1a", 0.6359, 0.3912, 0.9458], ["Te", "1a", 0.7625, 0.6172, 0.3767]], "relaxed_in": "r²SCAN", "starting_structure": "a calculated one, made by putting other elements into a structure from the Materials Project or the Crystallography Open Database and relaxing it with the learned potential PET-OMat"}, "values": {"log_moment_slope_with_log_volume": 0.26, "hydrostatic_bulk_modulus_GPa": 24.9}, "ground_state": {"method": "r²SCAN", "program": "dft", "energy_above_hull_meV_per_atom": 271, "magnetic_order": "antiferromagnetic"}, "notes_on_the_results": {"notes": ["With 2% less and more volume (steps of 0.02 in ln V), and the shape and atoms relaxed, in the same magnetic order, the pressure changes by +0.54 and −0.46 GPa, which is a bulk modulus of 24.9 GPa. Each 1% of volume changes a by 0.34%, b by 0.01% and c by 0.52%, and the angles too.", "The integral of the spin density's size, which is 0.74 μB per atom, changes by −0.59% when squeezed and by +0.47% when stretched, so d ln m/d ln V is 0.26.", "The remaining notes are on the crystal's structure and ground state.", "The crystal's relaxation began in space group C2/m with 10 atoms in the primitive cell, and didn't keep that symmetry."]}, "run_times": {"this_property": ["r²SCAN relaxation in a fixed cell, 11 runs (20 atoms, 192 k-points, spin-polarised): from 5.8 min (4 steps) to 12 min (7 steps) on 16 vCPUs, summing to 83 min."]}}